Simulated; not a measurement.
{"formula": "CuPdIrS4", "space_group": "Imma", "property": "band gap", "method": {"name": "HSE06, without phonons or spin–orbit coupling, but for the values that name the coupling", "program": "dft", "known_error": "In our tests HSE06 closed several narrow gaps, of up to 0.3 eV, and an optical one of 0.75 eV. A zero can also be false where the real crystal has a lower symmetry."}, "notes": ["The calculation keeps the crystal's symmetry, so it could miss a gap that needs orbitals or charges to order, or atoms to pair.", "The remaining notes are on the crystal's structure and ground state.", "r²SCAN puts Cu's and Ag's filled d levels too high, so such a compound's gap is typically 0.6 to 1.1 eV too narrow, and can close."], "structure": {"cell": {"a": 6.979, "b": 7.039, "c": 9.87}, "sites": [["Cu", "4e", 0, 0.25, 0.6256], ["Pd", "4c", 0.25, 0.25, 0.25], ["Ir", "4a", 0, 0, 0], ["S", "8h", 0, 0.0157, 0.2396], ["S", "8i", 0.2273, 0.25, 0.0066]], "relaxed_in": "r²SCAN", "starting_structure": "a calculated one from the Alexandria database"}, "values": {"band_gap_eV": 0.0, "band_gap_with_spin_orbit_eV": 0.0}, "ground_state": {"method": "r²SCAN", "program": "dft", "energy_above_hull_meV_per_atom": 25, "band_gap_eV": 0.0, "band_gap_with_spin_orbit_eV": 0.0, "magnetic_order": "none"}, "notes_on_the_results": {"notes": ["The bands touch, cross or nearly do, so any gap is under 0.05 eV.", "The band edges aren't followed once the gap has closed, so how far the bands overlap or have crossed is unknown.", "When HSE06 is made self-consistent with spin–orbit coupling, any gap is still under 0.05 eV."]}, "run_times": {"this_property": ["HSE06 single point with band energies (14 atoms, 4×4×4 k-mesh, bands at 6 k-points): 34 s on 16 vCPUs (AMD EPYC).", "HSE06 single point (14 atoms, 4×4×4 k-mesh): 24 s on 16 vCPUs (AMD EPYC).", "HSE06+SOC single point with band energies (14 atoms, 4×4×4 k-mesh, bands at 2 k-points): 2.7 min on 32 vCPUs (AMD EPYC).", "Together these used 1.7 vCPU-hours."]}}